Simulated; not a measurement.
{"reaction": "GeH3(OtBu) → GeH2(OtBu) + H", "what": "Loss of H from (tert-butoxy)germane as a radical, in the gas", "ligands": {"OtBu": "tert-butoxo"}, "about": "Each species is calculated as one uncharged molecule in vacuum, in its lowest form found, whatever its form in a real solid, liquid or vapour. Molecules are chosen to fill series, and some have never been made.", "series": ["Loss of H from MH3(OtBu) as a radical, in the gas", "Loss of X from Ge(OtBu)X3 as a radical, in the gas", "Loss of H from GeH3Z as a radical, in the gas"], "method": {"program": "The DFT code, in Gaussian basis sets, with all electrons and scalar relativity (X2C).", "structures": "Shapes, conformers and spins were searched with the learned potential OrbMol-v2. The lowest few of each spin were then relaxed in PBE0-D3(BJ), which also gave the harmonic vibrations. That used x2c-TZVPPall on C and H, and the energies' basis on other atoms.", "energies": "Single points on those structures, each with a search for lower electronic states, in x2c-TZVPPall (quadruple zeta from K on) with added diffuse functions, and with no counterpoise correction. Open shells are unrestricted, and so is a singlet where that lowers it. Each species has the spin that is lowest in ωB97M-V, which is the main method. ωB97M(2) is a double hybrid.", "CCSD(T)": "On restricted Hartree–Fock orbitals, in x2c-TZVPPall, plus MP2's change on going to x2c-QZVPPall with added diffuse functions. Hf to Hg instead have cc-pwCVTZ-PP and cc-pwCVQZ-PP, with core potentials. The valence is correlated, with any shells just under it, and the rest is frozen. It isn't extrapolated to a complete basis.", "thermal_terms": "An ideal gas at 1 bar, of rigid rotors with PBE0-D3(BJ)'s unscaled harmonic vibrations. The entropy of modes under about 100 cm⁻¹ is damped by Grimme's formula. Only one conformer counts, so entropies and free energies of floppy molecules are rough. All the methods share these terms, and the spin–orbit shift.", "charges_and_bond_orders": "Intrinsic charges and spin populations come from the DFT code's own form of intrinsic atomic orbitals, and bond orders are Wiberg–Mayer indices in similar orbitals.", "spin_orbit_coupling": "Only degenerate radicals' first-order lowering is counted, from their PBE0 orbitals, or for a free atom from the DFT code's built-in PBE atom."}, "check_against_measurements": "On 36 measured main-group bond enthalpies (nearly all to H, halogens or alkyls, and none of them to Ga or In), ωB97M-V is off by a mean of 10 kJ/mol (3.1%), and passes the marks that were set beforehand. Its changes between like molecules are 18% off, and 40 of the 40 clear ones have the right sign. The other methods' mean errors are PBE0-D3(BJ) 4.7% on 39, r²SCAN-D4 5.4% on 39, ωB97M(2) 3.3%, CCSD(T) 3.3% on 38. Cases that the two ωB97M functionals were probably fitted to don't count for those.", "check_of_the_search": "Of 139 random reactions that were searched again, with 2.5 times the effort and other random starts, 0 of 263 species and 2 of 32 saddles came out over 4 kJ/mol lower. The largest fall in a barrier was 41 kJ/mol (13%). The reaction enthalpies moved by a mean of 0.1 kJ/mol (0.04%). That leaves out 1 whose repeat hadn't ended.", "products_less_reactants": {"enthalpy_at_298_K_kJ_per_mol": {"ωB97M-V": 341.8, "PBE0-D3(BJ)": 330.5, "r²SCAN-D4": 330.9, "ωB97M(2)": 347.1, "CCSD(T)": 350.0}, "agreement": "The 5 values agree on its sign. They span 20 kJ/mol, or 6% of ωB97M-V's.", "its_parts_kJ_per_mol": {"ωB97M-V electronic energy": 360.6, "spin–orbit shift": 0.0, "PBE0-D3(BJ) zero-point energy": -24.7, "heating to 298 K": 5.8}, "PBE0-D3(BJ)_entropy_at_298_K_J_per_mol_K": 119, "ωB97M-V_Gibbs_energy_at_1_bar_kJ_per_mol": {"298 K": 306, "500 K": 282, "700 K": 256}, "D3(BJ)_dispersion's_part_of_PBE0's_value_kJ_per_mol": 1.2}, "the_broken_bond_in_PBE0-D3(BJ)": {"ligand": "H", "distances_Å": {"Ge–H": 1.533}, "bond_order": 0.92, "relaxed_force_constant_N_per_m": 262, "ligand's_intrinsic_charge_e": -0.12, "ligand's_Bader_charge_e": -0.36, "electronic_energy_to_part_the_unrelaxed_fragments_kJ_per_mol": 350, "their_relaxation_afterwards_kJ_per_mol": {"the rest": -2, "the ligand": 0}}, "ceilings_on_the_rate": {"method": "A rough ceiling, as no path was searched: the equilibrium constant, times the rate at which the two products would rejoin if every collision of hard spheres 5 Å across did so, and at most kT/h. A barrier to rejoining, a change of spin or the need to line up makes the real rate lower, perhaps by powers of ten. It's the forward rate alone, in the high-pressure limit, so a small molecule at a reactor's pressure can be far slower, and a surface far faster. The rates aren't checked against measurements, and an error of 10 kJ/mol changes one 8-fold at 300 °C. The methods share their entropies, whose error can be tenfold too, and isn't in the spread.", "200 °C": {"log10_of_the_rate_per_s": {"ωB97M-V": -20.9, "PBE0-D3(BJ)": -19.6, "r²SCAN-D4": -19.7, "ωB97M(2)": -21.5, "CCSD(T)": -21.8}, "spread_across_methods_in_powers_of_ten": 2.2, "in_ωB97M-V": {"set_by": "the products' parting", "ΔH_kJ_per_mol": 344, "log10_of_the_prefactor_of_exp(−ΔH/RT)_per_s": 17.1}}, "300 °C": {"log10_of_the_rate_per_s": {"ωB97M-V": -14.3, "PBE0-D3(BJ)": -13.3, "r²SCAN-D4": -13.3, "ωB97M(2)": -14.8, "CCSD(T)": -15.0}, "spread_across_methods_in_powers_of_ten": 1.8, "in_ωB97M-V": {"set_by": "the products' parting", "ΔH_kJ_per_mol": 345, "log10_of_the_prefactor_of_exp(−ΔH/RT)_per_s": 17.2}}, "400 °C": {"log10_of_the_rate_per_s": {"ωB97M-V": -9.6, "PBE0-D3(BJ)": -8.8, "r²SCAN-D4": -8.8, "ωB97M(2)": -10.1, "CCSD(T)": -10.3}, "spread_across_methods_in_powers_of_ten": 1.5, "in_ωB97M-V": {"set_by": "the products' parting", "ΔH_kJ_per_mol": 346, "log10_of_the_prefactor_of_exp(−ΔH/RT)_per_s": 17.2}}}, "species": [{"species": "GeH3(OtBu)", "name": "(tert-butoxy)germane", "formula": "C4H12GeO", "spin": "singlet", "starts_relaxed": {"by the learned potential": 24, "by DFT, until clearly higher": 3}, "in_PBE0-D3(BJ)": {"bonds_to_the_centre": [{"ligand": "H", "count": 2, "distances_Å": {"Ge–H": 1.533}, "bond_order": 0.92, "relaxed_force_constant_N_per_m": 262, "ligand's_intrinsic_charge_e": -0.12}, {"ligand": "H", "count": 1, "distances_Å": {"Ge–H": 1.523}, "bond_order": 0.96, "relaxed_force_constant_N_per_m": 276, "ligand's_intrinsic_charge_e": -0.08}, {"ligand": "OtBu", "count": 1, "distances_Å": {"Ge–O": 1.775}, "bond_order": 0.8, "relaxed_force_constant_N_per_m": 375, "ligand's_intrinsic_charge_e": -0.42}], "angles_degrees": {"H–Ge–H": [110, 111], "H–Ge–O": [103, 110, 111]}, "centre's_charge_e": {"intrinsic": 0.73, "Bader": 1.68}, "dipole_moment_D": 1.14, "highest_filled_level_eV": -7.57, "orbital_gap_eV": 7.33, "zero_point_energy_kJ_per_mol": 391.7, "entropy_at_298_K_J_per_mol_K": 387, "strongest_harmonic_infrared_bands_[cm⁻¹,km/mol]": [[854, 207], [1003, 88], [1227, 121], [2132, 211], [2182, 109]], "atoms_Å": "Ge 0.000 0.000 0.000; H 1.185 -0.448 0.862; H -0.026 1.529 -0.084; H 0.055 -0.627 -1.387; C -1.552 0.826 2.631; C -1.880 -0.541 2.045; C -1.142 -1.638 2.801; C -3.379 -0.784 2.092; O -1.533 -0.600 0.661; H -1.891 0.891 3.666; H -2.041 1.615 2.058; H -0.474 1.012 2.629; H -1.438 -1.653 3.852; H -0.062 -1.485 2.758; H -1.370 -2.610 2.362; H -3.905 -0.004 1.540; H -3.615 -1.746 1.635; H -3.741 -0.789 3.122"}}, {"species": "GeH2(OtBu)", "name": "(tert-butoxo)dihydridogermanium", "formula": "C4H11GeO", "spin": "doublet", "⟨S²⟩_in_ωB97M-V": 0.752, "starts_relaxed": {"by the learned potential": 32, "by DFT, until clearly higher": 3}, "in_PBE0-D3(BJ)": {"bonds_to_the_centre": [{"ligand": "H", "count": 1, "distances_Å": {"Ge–H": 1.54}, "bond_order": 0.95, "relaxed_force_constant_N_per_m": 248, "ligand's_intrinsic_charge_e": -0.07}, {"ligand": "H", "count": 1, "distances_Å": {"Ge–H": 1.551}, "bond_order": 0.93, "relaxed_force_constant_N_per_m": 234, "ligand's_intrinsic_charge_e": -0.11}, {"ligand": "OtBu", "count": 1, "distances_Å": {"Ge–O": 1.777}, "bond_order": 0.92, "relaxed_force_constant_N_per_m": 367, "ligand's_intrinsic_charge_e": -0.37}], "angles_degrees": {"H–Ge–H": [112], "H–Ge–O": [102, 110]}, "centre's_charge_e": {"intrinsic": 0.55, "Bader": 1.26}, "centre's_intrinsic_spin_population": 0.78, "dipole_moment_D": 1.22, "highest_filled_level_eV": -5.89, "orbital_gap_eV": 3.29, "zero_point_energy_kJ_per_mol": 367.1, "entropy_at_298_K_J_per_mol_K": 391, "strongest_harmonic_infrared_bands_[cm⁻¹,km/mol]": [[681, 82], [991, 142], [1219, 128], [1998, 101], [2079, 174]], "atoms_Å": "Ge 0.000 0.000 0.000; H -1.442 -0.532 0.101; H 0.688 -0.465 -1.311; C 0.776 2.700 -1.998; C 0.723 2.709 -0.477; C 2.092 2.395 0.110; C 0.231 4.055 0.030; O -0.247 1.759 -0.033; H 1.468 3.460 -2.366; H 1.109 1.730 -2.371; H -0.214 2.906 -2.408; H 2.467 1.435 -0.256; H 2.038 2.354 1.199; H 2.817 3.161 -0.171; H 0.901 4.857 -0.286; H -0.767 4.260 -0.361; H 0.178 4.051 1.119"}}, {"species": "H", "name": "hydrogen atom", "formula": "H", "smiles": "[H]", "spin": "doublet", "⟨S²⟩_in_ωB97M-V": 0.75}], "run_times": ["search over shapes, conformers and spins, with the learned potential OrbMol-v2, 2 runs (17 to 18 atoms): 79 to 96 s each on 4 vCPUs (AMD EPYC).", "PBE0-D3(BJ) relaxations and vibrations, in the DFT code, 2 runs (17 to 18 atoms): 197 to 236 s each on 8 vCPUs (AMD EPYC).", "single points in four functionals, with PBE0's charges and bond orders, in the DFT code, 2 runs (17 to 18 atoms): 88 to 97 s each on 8 vCPUs (AMD EPYC).", "PBE0-D3(BJ) relaxations and vibrations, in the DFT code (1 atoms): 4 s on 4 vCPUs (Intel Xeon).", "single points in four functionals, with PBE0's charges and bond orders, in the DFT code (1 atoms): 7 s on 4 vCPUs (Intel Xeon).", "CCSD(T) in a triple-zeta basis, and MP2 in a quadruple-zeta one, in the DFT code, 2 runs (17 to 18 atoms): 254 to 1,154 s each on 16 vCPUs (AMD EPYC).", "CCSD(T) in a triple-zeta basis, and MP2 in a quadruple-zeta one, in the DFT code (1 atoms): 2 s on 4 vCPUs (AMD EPYC).", "PBE0-D3(BJ) single points of the two unrelaxed fragments, in the DFT code (17 atoms): 9 s on 4 vCPUs (AMD EPYC)."]}